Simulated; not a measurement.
{"material": "C2/c Cu₆Sn₅(110) on Pmmn Cu₃Al(001)", "family": "joints between two conductors", "design": {"substrate": "Cu3Al", "film": "Cu6Sn5", "fit": 1}, "method": "One abrupt interface between two stoichiometric slabs in vacuum, at 0 K, with the film strained to the substrate. Indices are on the axes of each space group's standard setting. Each crystal was relaxed beforehand in r²SCAN+rVV10 in VASP. The learned potential PET-MAD ranked its faces and endings, and with D3 chose the arrangement, and but for magnetic metals and some other magnets set the film's thinning and inner displacements and each slab's far face, which DFT holds as they are. r²SCAN+rVV10 in our DFT code (PAW, 480 eV, dipole correction) relaxed up to 6 Å on each side of the interface, and the same atoms of each slab alone, for up to three pairs of endings. The values are those of the pair with the highest work of separation less the cost of its two cuts, which is the potential's less what the bare slabs gain in DFT.", "check_against_measurements": {"summary": "The works were compared with published values for 30 pairs. The 6 pairs of solid elements, whose values rest on estimated surface energies, were 0.27 J/m² off (root mean square), but the 24 of a metal on a carbide, nitride or boride, mostly measured as liquid drops and then raised by 28% (the median by which the solid metals' calculated surface energies exceed their liquids' measured surface tensions), were 1.3 J/m² too high on average, and their differences hardly beat predicting none (1.15 against 1.26 J/m²). The work functions of 41 faces, nearly all of elements, were 0.31 eV off, and 0.11 eV too low on average. Works between other compounds, and the distance, are unchecked. About a fifth of the library was added after this comparison: most of its magnets, ordered alloys and semimetals, every crystal of over 24 atoms, and those with Pr, Nd or a noble gas.", "properties": {"work of separation": {"bar": "missed, with an error in a change of 1.18 J/m², against a bar of 0.45 and 1.44 for predicting no change", "least_change_taken_as_resolved": "1.45 J/m²"}, "contact potential": {"bar": "missed, with an error in a change of 0.41 eV, against a bar of 0.30 and 0.82 for predicting no change", "least_change_taken_as_resolved": "0.45 eV"}}}, "warnings": ["Nothing tests how far the two crystals would react in time, or whether this interface could be grown. Other faces, endings or oxygen contents can give very different values."], "caution": "Some of these results are doubtful; see the notes after them.", "substrate": {"formula": "Cu3Al", "space_group": "Pmmn", "lattice_lengths_A": [4.175, 5.096, 4.498], "face": "(001)", "cells_in_the_ending": 1, "outer_planes_before_relaxing": "Cu₂, CuAl at 0.8 Å, CuAl at 2.3 Å", "on_the_relaxed_bare_face": "each element's outermost atom lies at a depth of 0.0 Å for Cu and 0.6 Å for Al", "bare_work_function_eV": 4.82}, "film": {"formula": "Cu6Sn5", "space_group": "C2/c", "lattice_lengths_A": [10.944, 7.237, 9.824], "face": "(110)", "cells_in_the_ending": 1, "outer_planes_before_relaxing": "Cu₂, Sn at 0.3 Å, Cu₂Sn₂ at 1.3 Å, Cu at 1.6 Å", "on_the_relaxed_bare_face": "each element's outermost atom lies at a depth of 0.0 Å for Sn and 0.2 Å for Cu", "note": "The lattice lengths are the unstrained crystal's, and the bare levels the strained film's.", "bare_work_function_eV": 4.34}, "fit": "1 cell of Cu₆Sn₅(110) on 3 of Cu₃Al(001), with [1-10] along [110], in 63.8 Å² and 116 atoms; the film is strained by +0.7% and −0.9% in the plane and +0.3% along its normal", "values": {"work_of_separation_J_per_m2": 2.52, "shortest_distance_across_A": 2.36, "contact_potential_eV": -0.48}, "standard_errors": {"work_of_separation_J_per_m2": 0.09, "contact_potential_eV": 0.16, "shortest_distance_across_A": 0.01}, "definitions": {"work_of_separation_J_per_m2": "The energy to part the interface into two relaxed slabs, with the film still strained.", "shortest_distance_across_A": "The shortest distance between an atom of the substrate and one of the film.", "contact_potential_eV": "The film's work function less the substrate's, on the bare faces that join.", "standard_errors": "Rough allowances for tied endings, a field in a slab, charge in r²SCAN's bands or a semimetal's gap on the k-mesh. They aren't statistical, and leave out the method's own error."}, "search": ["the learned potential PET-MAD, with D3's dispersion, relaxed 48 placings of 6 pairs of endings, and has a work of separation of 2.79 J/m² for this one", "Cu₃Al ends, before relaxing and in one cell of its face, in Cu₂, CuAl at 0.8 Å, CuAl at 2.3 Å", "Cu₆Sn₅ ends, before relaxing and in one cell of its face, in Cu₂, Sn at 0.3 Å, Cu₂Sn₂ at 1.3 Å, Cu at 1.6 Å"], "other_endings": ["in the same DFT with Cu₃Al ending in CuAl, Cu₂ at 0.8 Å, Cu₂ at 2.2 Å, which ranks 0.19 J/m² behind: contact potential −0.17 eV and work of separation 2.35 J/m², with a bare work function of 4.51 eV for Cu₃Al and Cu–Cu nearest across (its joined cell's furthest atom, of Cu, moved 0.26 Å)", "in the same DFT with Cu₆Sn₅ ending in CuSn, Cu₂Sn₂ at 1.0 Å, Cu at 1.3 Å, Sn at 1.9 Å (the cut goes through a plane of Cu₂Sn, and leaves it partly filled, with CuSn), which ranks 0.38 J/m² behind: contact potential −0.36 eV and work of separation 2.13 J/m², with a bare work function of 4.45 eV for Cu₆Sn₅ and Cu–Al nearest across (its joined cell's furthest atom, of Sn, moved 0.80 Å)", "another pair of endings ties with the first, in this ranking or in the potential's alone, so its values could have come first"], "bonding": "shortest distance across 2.36 Å (Cu–Cu, the film's atom first); contacts within 1.17 times their covalent radii and 0.7 Å of both atoms' shortest: Cu–Cu 21.9 per nm² at 2.36–3.06 Å, Cu–Al 4.7 per nm² at 2.41–2.74 Å, Sn–Cu 12.5 per nm² at 2.56–2.96 Å", "structure": {"cell_A": [[4.175, 5.096, 0.0], [-8.35, 5.096, 0.0], [0.0, 0.0, 38.4]], "symbols": "Cu Cu Cu Al Al Cu Cu Cu Cu Cu Cu Al Al Cu Cu Cu Cu Cu Cu Al Al Cu Cu Cu Cu Cu Cu Al Al Cu Cu Cu Cu Cu Cu Al Al Cu Cu Cu Cu Cu Cu Al Al Cu Cu Cu Cu Cu Cu Al Al Cu Cu Cu Cu Cu Cu Al Al Cu Cu Cu Cu Cu Cu Al Al Cu Cu Cu Sn Sn Cu Cu Sn Sn Sn Cu Cu Cu Sn Cu Cu Sn Cu Cu Cu Sn Sn Sn Cu Cu Sn Sn Cu Cu Sn Sn Sn Cu Cu Cu Sn Cu Cu Sn Cu Cu Cu Sn Sn Sn Cu Cu", "substrate_atoms": 72, "positions_from_the_learned_potential_A": [[-2.09, 6.36, 7.0], [-6.26, 3.83, 7.0], [-4.18, 5.09, 7.6], [-4.18, 7.64, 7.52], [-2.09, 5.1, 9.14], [-2.09, 7.64, 9.16], [-4.18, 6.38, 9.85], [-4.18, 8.91, 9.85], [-2.09, 6.37, 11.33], [-2.09, 8.92, 11.32], [-4.18, 5.1, 12.06], [-4.18, 7.64, 12.07], [-2.09, 5.1, 13.52], [-2.09, 7.64, 13.53], [-4.18, 6.37, 14.28], [-4.18, 8.92, 14.28], [-2.09, 6.36, 15.73], [-2.09, 8.92, 15.71], [-4.16, 5.1, 16.5], [-4.19, 7.65, 16.5], [-2.08, 5.07, 18.0], [-2.07, 7.61, 17.87], [-4.15, 6.41, 18.73], [-4.23, 8.94, 18.76], [-6.26, 6.36, 7.0], [2.09, 3.83, 7.0], [-4.18, 10.19, 7.6], [-0.0, 2.55, 7.52], [-6.26, 5.1, 9.14], [-6.26, 7.64, 9.16], [-0.0, 1.28, 9.85], [-0.0, 3.81, 9.85], [-6.26, 6.37, 11.33], [2.09, 3.82, 11.32], [0.0, 0.0, 12.06], [-0.0, 2.55, 12.07], [-6.26, 5.1, 13.52], [2.09, 2.55, 13.53], [0.0, 1.27, 14.28], [0.01, 3.83, 14.29], [-6.26, 6.37, 15.72], [2.08, 3.81, 15.77], [4.15, 5.09, 16.51], [0.02, 2.53, 16.5], [-6.28, 5.11, 17.87], [-6.27, 7.63, 18.05], [-0.05, 1.3, 18.85], [0.02, 3.83, 18.64], [2.09, 6.36, 7.0], [-2.09, 3.83, 7.0], [-0.0, 5.09, 7.6], [-4.18, 2.55, 7.52], [2.09, 5.1, 9.14], [-2.09, 2.55, 9.16], [-0.0, 6.38, 9.85], [-4.18, 3.81, 9.85], [-2.09, 1.28, 11.33], [-2.09, 3.82, 11.32], [-0.0, 5.1, 12.06], [0.0, 7.64, 12.07], [2.09, 5.1, 13.52], [-2.09, 2.55, 13.53], [-0.0, 6.36, 14.27], [-4.17, 3.83, 14.27], [2.09, 6.35, 15.72], [-2.07, 3.83, 15.72], [0.0, 5.12, 16.5], [-4.17, 2.56, 16.46], [2.1, 5.09, 18.06], [-2.08, 2.48, 17.84], [0.05, 6.4, 18.76], [-4.18, 3.82, 18.74], [2.67, 5.28, 31.4], [-0.03, 3.06, 31.01], [-3.99, 8.56, 30.49], [0.23, 5.77, 30.44], [-3.79, 3.42, 30.5], [-2.21, 6.84, 29.79], [-5.87, 7.01, 29.69], [-6.06, 4.37, 29.4], [-1.95, 1.84, 29.31], [-1.55, 4.38, 29.24], [3.91, 5.05, 28.56], [-3.94, 5.18, 28.34], [0.21, 2.62, 28.23], [0.68, 5.24, 27.89], [-6.36, 5.87, 27.29], [2.38, 3.31, 27.16], [-1.86, 5.89, 27.11], [-2.35, 3.21, 27.06], [-1.4, 8.47, 26.95], [-4.15, 6.75, 26.06], [-3.91, 9.43, 26.03], [0.16, 6.71, 25.73], [0.41, 2.01, 25.59], [2.05, 4.82, 24.96], [-6.09, 5.23, 24.78], [-1.97, 2.49, 24.47], [-1.73, 5.16, 24.52], [-4.47, 3.44, 23.69], [-3.64, 8.75, 23.41], [-4.07, 6.08, 23.5], [0.11, 3.5, 23.4], [0.5, 6.07, 23.25], [-6.61, 6.68, 22.57], [-1.89, 6.75, 22.38], [2.26, 4.24, 22.3], [-1.43, 1.79, 21.9], [-4.61, 7.65, 21.06], [-8.22, 5.02, 21.05], [-4.0, 2.45, 21.13], [-0.11, 4.86, 21.02], [-3.57, 5.14, 21.05], [-2.16, 8.37, 20.32], [-6.2, 6.06, 20.08], [-2.0, 3.36, 20.0]], "relaxed_positions_A": [[-2.09, 6.36, 7.0], [-6.26, 3.83, 7.0], [-4.18, 5.09, 7.6], [-4.18, 7.64, 7.52], [-2.09, 5.1, 9.14], [-2.09, 7.64, 9.16], [-4.18, 6.38, 9.85], [-4.18, 8.91, 9.85], [-2.09, 6.37, 11.33], [-2.09, 8.92, 11.32], [-4.18, 5.1, 12.06], [-4.18, 7.64, 12.07], [-2.09, 5.1, 13.52], [-2.09, 7.64, 13.53], [-4.17, 6.37, 14.31], [-4.18, 8.93, 14.3], [-2.07, 6.35, 15.75], [-2.08, 8.9, 15.73], [-4.13, 5.1, 16.54], [-4.18, 7.65, 16.53], [-2.08, 5.02, 18.05], [-2.06, 7.56, 17.91], [-4.14, 6.41, 18.79], [-4.16, 8.96, 18.75], [-6.26, 6.36, 7.0], [2.09, 3.83, 7.0], [-4.18, 10.19, 7.6], [-0.0, 2.55, 7.52], [-6.26, 5.1, 9.14], [-6.26, 7.64, 9.16], [0.0, 1.28, 9.85], [-0.0, 3.81, 9.85], [-6.26, 6.37, 11.33], [2.09, 3.82, 11.32], [0.0, 0.0, 12.06], [0.0, 2.55, 12.07], [-6.26, 5.1, 13.52], [2.09, 2.55, 13.53], [-0.0, 1.28, 14.31], [0.01, 3.84, 14.32], [-6.25, 6.37, 15.74], [2.09, 3.81, 15.77], [4.16, 5.11, 16.52], [0.03, 2.54, 16.54], [-6.25, 5.07, 17.87], [-6.26, 7.58, 18.0], [0.0, 1.29, 18.94], [0.04, 3.8, 18.74], [2.09, 6.36, 7.0], [-2.09, 3.83, 7.0], [0.0, 5.09, 7.6], [-4.18, 2.55, 7.52], [2.09, 5.1, 9.14], [-2.09, 2.55, 9.16], [0.0, 6.38, 9.85], [-4.18, 3.81, 9.85], [-2.09, 1.28, 11.33], [-2.09, 3.82, 11.32], [0.0, 5.1, 12.06], [0.0, 7.64, 12.07], [2.09, 5.1, 13.52], [-2.09, 2.55, 13.53], [0.01, 6.37, 14.32], [-4.17, 3.83, 14.31], [2.09, 6.35, 15.76], [-2.06, 3.81, 15.74], [0.01, 5.12, 16.58], [-4.15, 2.57, 16.54], [2.12, 5.06, 18.11], [-2.04, 2.46, 17.93], [0.05, 6.41, 18.83], [-4.23, 3.82, 18.9], [2.63, 5.18, 31.5], [-0.07, 2.96, 31.11], [-4.02, 8.46, 30.59], [0.19, 5.68, 30.55], [-3.83, 3.32, 30.6], [-2.25, 6.74, 29.9], [-5.91, 6.91, 29.79], [-6.09, 4.27, 29.5], [-1.99, 1.75, 29.41], [-1.59, 4.29, 29.35], [3.87, 4.95, 28.66], [-3.98, 5.09, 28.44], [0.17, 2.52, 28.33], [0.64, 5.14, 27.99], [-6.4, 5.78, 27.4], [2.35, 3.21, 27.26], [-1.9, 5.79, 27.22], [-2.39, 3.11, 27.16], [-1.44, 8.37, 27.05], [-4.19, 6.66, 26.16], [-3.95, 9.33, 26.13], [0.12, 6.61, 25.83], [0.37, 1.92, 25.69], [2.03, 4.76, 25.08], [-6.15, 5.14, 24.85], [-2.0, 2.39, 24.58], [-1.73, 5.04, 24.62], [-4.49, 3.35, 23.81], [-3.67, 8.64, 23.44], [-4.05, 5.96, 23.64], [0.12, 3.39, 23.52], [0.47, 6.0, 23.35], [-6.49, 6.65, 22.58], [-1.9, 6.65, 22.49], [2.26, 4.22, 22.51], [-1.42, 1.74, 22.0], [-6.12, 8.43, 20.24], [-8.29, 4.88, 21.09], [-4.03, 2.41, 21.2], [-0.01, 4.81, 21.1], [-3.68, 5.17, 21.16], [-2.33, 8.11, 20.4], [-6.15, 5.85, 20.15], [-2.02, 3.37, 20.11]], "largest_force_eV_per_A": 0.016}, "notes_on_the_results": {"warnings": ["The joined cell has rearranged, moving an atom of Cu in Cu₆Sn₅ by 2.3 Å, and another search could end elsewhere."]}, "run_times": ["structure search with the learned potential PET-MAD and D3 (116 atoms): 244 s on 16 vCPUs (AMD EPYC).", "r²SCAN+rVV10 relaxation of a slab in our DFT code, 7 runs (44 to 116 atoms): 55 to 934 s each on 16 vCPUs (AMD EPYC, Intel Xeon).", "r²SCAN+rVV10 single point of a slab in our DFT code, 7 runs (44 to 116 atoms): 79 to 760 s each on 16 vCPUs (Intel Xeon)."]}